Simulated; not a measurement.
{"formula": "Cu2CdSiS4", "space_group": "Pmn2_1", "property": "Bader charges", "method": {"name": "r²SCAN, with Bader's analysis of the density", "program": "our DFT code", "known_error": "In our tests on over 100 crystals, our DFT code's and VASP's mean charges of an element differed by 0.01 e in the median, and by about 0.3 e at most, in perchlorates, where our DFT code's match a calculation with all the electrons."}, "notes": ["A Bader charge is not an oxidation state: in a salt it's usually smaller, and in an alloy it also counts how the atoms share the space.", "Our own script averages the atoms' charges, and gives any maximum of the density on a bond between two like atoms of a non-metal or metalloid to those atoms.", "The remaining notes are on the crystal's structure and ground state.", "r²SCAN puts Cu's and Ag's filled d levels too high, so such a compound's gap is typically 0.6 to 1.1 eV too narrow, and can close."], "values": {"mean_charges_e": {"Cu": 0.54, "Cd": 0.96, "Si": 2.63, "S": -1.17}, "mean_basin_volumes_Å3": {"Cu": 13.9, "Cd": 19.1, "Si": 6.1, "S": 25.0}}, "structure": {"cell": {"a": 7.61, "b": 6.439, "c": 6.241}, "sites": [["Cu", "4b", 0.2485, 0.1752, 0], ["Cd", "2a", 0, 0.3469, 0.4969], ["Si", "2a", 0, 0.6809, 0.9934], ["S", "2a", 0, 0.3589, 0.9041], ["S", "2a", 0, 0.7086, 0.3359], ["S", "4b", 0.2238, 0.8405, 0.8653]], "relaxed_in": "r²SCAN", "starting_structure": "a calculated one from the Materials Project"}, "ground_state": {"method": "r²SCAN", "program": "our DFT code", "energy_above_hull_meV_per_atom": 0, "magnetic_order": "none"}, "run_times": {"this_property": ["Our DFT code, r²SCAN single point with Bader charges (16 atoms, 120 k-points): 33 s on 4 vCPUs (AMD EPYC)."]}}